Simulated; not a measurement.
{"formula": "Fe6Rh5Pd", "space_group": "Immm", "property": "relaxed structure and formation energy", "method": {"name": "r²SCAN", "program": "dft", "known_error": "On magnetic metals in our tests, it missed measured formation enthalpies by 0.08 eV per atom and volumes by 2% on average. Its competing phases and elements may have used any of our builds. Put on one zero, their energies agreed within 0.13 meV per atom in nine of ten, but about one magnetic run in fifty ended in another state."}, "notes": ["A learned potential took the relaxation's first steps, and DFT finished it. No distortion of lower symmetry was looked for, except any that an order of spins or orbitals brings, so the crystal may be unstable against one.", "The hull is built from a list of measured and predicted phases of these elements, in the same method. Most of those were relaxed by a learned potential and then loosely by DFT, which in a few left the potential's cell as it was.", "In our tests the cohesive energies of 22 transition metals missed by 0.4 eV per atom on average, and a compound carries its elements' errors in proportion.", "The states at the Fermi level are averaged over about 0.1 eV.", "A label such as Fe1 counts that element's sites, in the structure's order.", "The formation energy is relative to ferromagnetic bcc Fe, fcc Rh and fcc Pd (ferromagnetic in r²SCAN, unlike the real metal; the moments lower that metal by about 10 meV per Pd atom).", "Our list of phases has no other structure of this formula, so none was compared.", "r²SCAN puts the magnetic metals Cr, Fe and Co too low in energy beside many of their compounds, so one that has been made can seem unstable, most of all where that element is among its competing phases. In our tests, the formation energies of CoSb, Co₂P, Zr₂Co, HfCo₂, FeGe, FeSi and Cr₃Si lay about 0.1 to 0.2 eV per atom above measured ones, but those of Pt's alloys with Cr or Fe (CrPt₃, FePt, FePt₃ and Fe₃Pt) lay about as far below.", "The calculation leaves out spin–orbit coupling, which is strong on Rh, and can change or remove the moments, and with them the order and any gap.", "r²SCAN can give a metal moments that are too large, or that the real one lacks, and can choose the wrong order."], "caution": "Some of these results are doubtful; see the notes after them.", "structure": {"cell": {"a": 4.234, "b": 6.004, "c": 12.735}, "sites": [["Fe", "4g", 0, 0.2449, 0], ["Fe", "8l", 0, 0.2515, 0.3319], ["Rh", "2b", 0, 0.5, 0.5], ["Rh", "4i", 0, 0, 0.1671], ["Rh", "4j", 0.5, 0, 0.3362], ["Pd", "2c", 0.5, 0.5, 0]], "relaxed_in": "r²SCAN", "before_relaxation": {"source": "a calculated one from the Alexandria database", "space_group": "Immm", "cell": {"a": 3.862, "b": 7.179, "c": 11.606}, "sites": [["Fe", "4g", 0, 0.2466, 0], ["Fe", "8l", 0, 0.2515, 0.3323], ["Rh", "2b", 0, 0.5, 0.5], ["Rh", "4i", 0, 0, 0.1674], ["Rh", "4j", 0.5, 0, 0.3343], ["Pd", "2c", 0.5, 0.5, 0]]}}, "values": {"formation_energy_eV_per_atom": -0.192, "energy_above_hull_meV_per_atom": 31, "cohesive_energy_eV_per_atom": 5.13, "band_gap_eV": 0.0, "states_at_fermi_level_per_eV_per_atom": 0.78, "unenhanced_sommerfeld_coefficient_mJ_per_K2_per_mol_of_atoms": 1.83, "density_g_per_cm3": 9.81, "volume_Å3_per_atom": 13.49, "magnetic_order": "ferromagnetic", "kind_of_order_is_decided_in_this_method": true, "net_moment_μB_per_formula_unit": 25.56, "dimensions_of_bonding": 3, "is_polar": false, "nearest_neighbours_Å": {"Fe–Rh": 2.58, "Fe–Pd": 2.61}, "neighbours": {"Fe1": "6 Rh (2 at 2.58 and 4 at 2.59 Å), 2 Pd at 2.61 Å and 6 Fe (1 at 2.94, 4 at 3.01 and 1 at 3.06 Å)", "Fe2": "7 Rh (3 at 2.59, 2 at 2.60 and 2 at 2.61 Å), 1 Pd at 2.62 Å and 6 Fe at 2.97 to 3.02 Å", "Rh1": "8 Fe (4 at 2.58 and 4 at 2.61 Å), 4 Rh at 3.00 Å and 2 Pd at 3.00 Å", "Rh2": "8 Fe at 2.59 Å and 6 Rh (4 at 3.00 and 2 at 3.02 Å)", "Rh3": "8 Fe (2 at 2.59, 4 at 2.60 and 2 at 2.61 Å), 2 Pd at 2.97 Å and 4 Rh (2 at 3.00 and 2 at 3.02 Å)", "Pd": "8 Fe (4 at 2.61 and 4 at 2.62 Å) and 6 Rh (4 at 2.97 and 2 at 3.00 Å)"}, "lowest_mixture_of_other_formulas": [{"formula": "FeRh", "space_group": "Pm-3m", "share_of_atoms": 0.542, "formation_energy_eV_per_atom": -0.235, "structure_is_from": "the Materials Project"}, {"formula": "Fe9Rh7", "space_group": "Pm-3m", "share_of_atoms": 0.333, "formation_energy_eV_per_atom": -0.226, "structure_is_by_analogy": true}, {"formula": "FePd2", "space_group": "I4/mmm", "share_of_atoms": 0.125, "formation_energy_eV_per_atom": -0.161, "structure_is_from": "Alexandria"}], "energy_above_that_mixture_meV_per_atom": 31}, "notes_on_the_results": {"notes": ["The crystal's relaxation moved far from the starting structure."]}, "run_times": {"relaxation_and_ground_state": ["The learned potential PET-OMat, first guess at the structure, which DFT may not use (12 atoms): 8 s on 4 vCPUs (AMD EPYC).", "r²SCAN single point, 9 runs: from 17 s (12 atoms, 243 k-points, light settings) to 62 s (12 atoms, 243 k-points, spin-polarised, light settings) on 4 vCPUs (Intel Xeon), summing to 6.2 min.", "r²SCAN single point, 26 runs (spin-polarised): from 11 s (12 atoms, 400 k-points, light settings) to 99 s (48 atoms, 80 k-points, light settings) on 16 vCPUs, summing to 18 min.", "r²SCAN relaxation, 6 runs (spin-polarised): from 16 s (12 atoms, 243 k-points, 4 steps) to 2.8 min (48 atoms, 81 k-points, 6 steps) on 16 vCPUs (Intel Xeon), summing to 8.3 min.", "r²SCAN single point with band energies (12 atoms, 540 k-points, bands at 210 k-points, spin-polarised): 62 s on 16 vCPUs (Intel Xeon).", "Together these used 7.6 vCPU-hours."]}}